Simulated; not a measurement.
{"material": "amorphous Zn₅₂In₄₈ oxide", "family": "amorphous oxide semiconductors", "design": {"base": "In", "second": "Zn", "second_percent": 52, "third": null, "third_percent": 0, "fourth": null, "fourth_percent": 0}, "nominal_atomic_percent": {"In": 21.43, "O": 55.36, "Zn": 23.21}, "method": "One cell of this glass, which learned potentials quenched from the melt and DFT then relaxed. One cell's values scatter about the glass's. Springs kept the hot anions from pairing. So fast a quench leaves more disorder than a real glass has, and the composition may really crystallise or unmix. VASP then calculated the cells in r²SCAN+rVV10 at one k-point, without spin. A cell counts as relaxed if no force is over 0.15 eV/Å. A learned potential proposes how the ions follow a strain or a field, and directions in which it slides are pinned. That can leave one cell's modulus a fifth too high. The moduli are Voigt's averages, an upper bound. Neighbours are counted within 1.32 times the cation's usual distance to its three nearest anions, and their means are over the cations. The mean bond length averages each kind of bond's median. The formation energy is from the elements' crystals and molecules, whose runs had their own cutoff and k-meshes, with no correction. The electrons' responses are plain r²SCAN's. ε∞ is from our DFT code, by perturbation theory on a 3×3×3 mesh, with the cells as VASP had relaxed them. The ions' part of κ is VASP's, with Born charges from a finite field at one k-point. The spectrum is VASP's, of independent electrons on a 3×3×3 mesh, with the empty bands raised by HSE06's shift. Tauc's line is fitted where α is 30,000 to 200,000 per cm, and no gap is given where it ends well below the cells' lowest transitions. The index is at 633 nm, from our DFT code's ε∞, with that spectrum's dispersion.", "check_against_measurements": {"summary": "Against measurements on dense films and bulk glasses of oxides and oxynitrides, this method's mean error, and its root-mean-square error in a change, were: density 1% low and 5% (45 cases); Young's modulus 18% low and 21% (29 cases); index 1% high and 3% (34 cases); dielectric constant κ 3% low and 37% (76 cases); Tauc gap 13% low and 23% (31 cases, and 1 with no value). Over amorphous materials of all sorts, they were 1% high and 2% for 50 bond lengths, and 1% high and 13% for 53 coordination numbers. No formation energy or thermal conductivity was compared. Those cases had ε∞ from VASP's finite field at one k-point, so the index and κ with our DFT code's ε∞ haven't been compared with measurements.", "properties": {"density": {"bar": "met", "least_change_taken_as_resolved": "12%"}, "Young's modulus": {"bar": "missed, with an error in a change of 21% (23% among films), against a bar of 11% and 64% for predicting no change", "least_change_taken_as_resolved": "26%"}, "refractive index": {"bar": "missed, with an error in a change of 4.1% among films, against a bar of 3.5% and 19% for predicting no change", "least_change_taken_as_resolved": "7%"}, "dielectric constant κ": {"bar": "missed, with an error in a change of 37% (45% among films), against a bar of 15% and 90% for predicting no change", "least_change_taken_as_resolved": "57%"}, "mean bond length": {"bar": "missed, with an error in a change of 2.7% among films, against a bar of 2% and 22% for predicting no change", "least_change_taken_as_resolved": "4%"}, "mean coordination number": {"bar": "missed, with an error in a change of 13% (15% among films), against a bar of 10% and 69% for predicting no change", "least_change_taken_as_resolved": "17%"}}}, "atoms_in_the_cell": {"In": 22, "O": 57, "Zn": 24}, "density_g_per_cm3": 6.388, "youngs_modulus_gpa": 104.814, "mean_coordination": 4.848, "mean_bond_length_angstrom": 2.085, "formation_energy_ev_per_atom": -1.649, "static_dielectric_constant": 15.687, "refractive_index": 2.269, "bulk_modulus_gpa": 108.721, "shear_modulus_gpa": 39.129, "electronic_dielectric_constant": 4.654, "hse06_gap_between_levels_at_gamma_ev": 1.935, "failures": [], "structure_from_the_learned_potential": {"cubic_cell_side_angstrom": 10.949, "positions_angstrom": {"In": [[6.274, 10.004, 10.823], [9.276, 9.139, 9.822], [4.118, 7.205, 5.743], [8.816, 3.096, 7.047], [8.808, 1.336, 10.242], [1.466, 9.845, 6.768], [9.804, 7.865, 6.871], [8.779, 8.372, 1.971], [6.896, 5.553, 6.55], [5.677, 10.485, 2.969], [8.48, 1.054, 2.808], [9.409, 5.159, 4.335], [0.862, 7.538, 3.805], [2.687, 2.123, 6.803], [5.623, 1.76, 8.207], [4.339, 5.361, 0.087], [7.385, 10.832, 6.268], [9.807, 5.942, 9.456], [3.741, 8.178, 2.539], [5.978, 2.656, 4.52], [2.541, 4.749, 4.259], [0.591, 2.766, 1.561]], "O": [[2.075, 8.682, 9.991], [5.9, 4.129, 7.762], [1.383, 3.596, 7.871], [4.714, 1.858, 6.075], [9.662, 1.111, 4.637], [7.098, 8.844, 3.103], [4.525, 3.28, 0.518], [7.591, 5.628, 2.575], [10.745, 9.385, 8.074], [4.519, 9.651, 1.341], [8.617, 6.611, 5.639], [4.692, 6.478, 1.741], [6.915, 0.37, 1.376], [7.476, 1.586, 7.294], [3.786, 2.691, 8.555], [8.547, 7.552, 8.63], [5.685, 7.167, 7.386], [10.027, 6.918, 2.884], [10.279, 3.807, 5.832], [1.194, 0.975, 2.438], [10.125, 7.813, 0.231], [6.887, 0.644, 4.365], [4.599, 0.433, 10.068], [2.903, 6.938, 3.99], [5.146, 8.595, 9.737], [8.476, 4.873, 8.139], [7.524, 8.275, 0.259], [2.981, 8.398, 7.182], [0.314, 6.515, 7.916], [2.435, 0.242, 5.555], [0.263, 8.847, 5.324], [2.162, 4.001, 2.281], [7.572, 3.925, 5.296], [6.224, 5.741, 10.255], [4.457, 9.286, 4.345], [5.513, 10.491, 7.137], [9.801, 2.28, 8.744], [0.633, 5.723, 4.815], [8.838, 5.107, 0.181], [4.382, 1.322, 3.173], [7.842, 10.586, 9.514], [10.192, 4.078, 2.686], [1.921, 2.764, 4.899], [8.53, 9.27, 5.755], [7.075, 2.741, 2.563], [1.747, 0.536, 8.19], [9.705, 10.123, 2.65], [3.158, 5.651, 9.344], [5.9, 6.569, 4.854], [1.574, 2.597, 10.605], [3.117, 5.375, 6.312], [4.611, 4.133, 3.779], [9.463, 2.071, 1.145], [10.571, 10.692, 10.755], [1.589, 8.591, 2.044], [6.936, 2.412, 10.031], [0.677, 5.676, 10.795]], "Zn": [[10.393, 5.647, 1.398], [7.35, 7.893, 4.699], [5.77, 5.575, 3.187], [6.596, 7.327, 9.154], [7.091, 4.231, 9.4], [4.809, 8.925, 7.907], [2.119, 7.208, 8.558], [3.629, 9.689, 10.5], [3.834, 3.015, 2.316], [7.289, 6.353, 0.808], [0.068, 2.38, 4.767], [0.416, 10.384, 1.617], [4.054, 4.615, 7.833], [1.671, 4.386, 9.697], [8.389, 3.899, 1.741], [4.374, 10.846, 5.572], [9.945, 10.154, 4.607], [0.8, 5.008, 6.662], [2.538, 1.095, 3.772], [3.438, 1.971, 10.351], [0.977, 10.254, 9.503], [1.085, 7.631, 0.373], [6.171, 2.194, 0.876], [0.67, 2.029, 8.899]]}}, "structure_relaxed_by_dft": {"cubic_cell_side_angstrom": 10.919, "positions_angstrom": {"In": [[6.236, 9.964, 10.785], [9.215, 9.109, 9.761], [4.105, 7.205, 5.731], [8.802, 3.078, 7.003], [8.765, 1.298, 10.221], [1.459, 9.838, 6.77], [9.79, 7.842, 6.841], [8.761, 8.352, 1.948], [6.891, 5.551, 6.551], [5.683, 10.459, 2.97], [8.472, 1.054, 2.801], [9.342, 5.163, 4.304], [0.874, 7.534, 3.788], [2.66, 2.151, 6.771], [5.576, 1.734, 8.202], [4.312, 5.342, 0.117], [7.376, 10.788, 6.313], [9.78, 5.951, 9.456], [3.773, 8.148, 2.536], [5.979, 2.633, 4.537], [2.549, 4.752, 4.237], [0.614, 2.761, 1.542]], "O": [[2.044, 8.671, 9.961], [5.895, 4.132, 7.743], [1.341, 3.583, 7.835], [4.672, 1.859, 6.059], [9.664, 1.142, 4.593], [7.068, 8.8, 3.069], [4.51, 3.263, 0.518], [7.628, 5.602, 2.615], [10.682, 9.389, 8.042], [4.504, 9.645, 1.349], [8.592, 6.603, 5.632], [4.769, 6.472, 1.742], [6.941, 0.35, 1.354], [7.372, 1.653, 7.177], [3.759, 2.716, 8.531], [8.499, 7.514, 8.58], [5.644, 7.152, 7.383], [10.015, 6.913, 2.861], [10.243, 3.843, 5.806], [1.252, 0.964, 2.37], [10.09, 7.763, 0.176], [6.887, 0.621, 4.377], [4.59, 0.444, 10.038], [2.916, 6.917, 3.964], [5.088, 8.54, 9.746], [8.496, 4.832, 8.142], [7.493, 8.236, 0.251], [2.965, 8.387, 7.16], [0.315, 6.517, 7.91], [2.409, 0.256, 5.545], [0.277, 8.832, 5.315], [2.182, 4.027, 2.234], [7.55, 3.939, 5.266], [6.202, 5.689, 10.251], [4.459, 9.256, 4.365], [5.488, 10.488, 7.166], [9.74, 2.071, 8.609], [0.635, 5.728, 4.782], [8.817, 5.075, 0.201], [4.384, 1.299, 3.163], [7.766, 10.544, 9.424], [10.192, 4.014, 2.726], [1.927, 2.776, 4.851], [8.512, 9.251, 5.742], [7.051, 2.723, 2.561], [1.782, 0.523, 8.201], [9.686, 10.09, 2.644], [3.153, 5.653, 9.341], [5.886, 6.561, 4.86], [1.54, 2.577, 10.555], [3.09, 5.376, 6.308], [4.608, 4.109, 3.789], [9.454, 2.078, 1.121], [10.476, 10.647, 10.742], [1.603, 8.564, 2.025], [6.914, 2.38, 9.998], [0.677, 5.63, 10.779]], "Zn": [[10.373, 5.609, 1.418], [7.325, 7.892, 4.694], [5.796, 5.532, 3.216], [6.555, 7.283, 9.154], [7.087, 4.2, 9.383], [4.78, 8.913, 7.918], [2.128, 7.188, 8.533], [3.581, 9.684, 10.484], [3.833, 2.99, 2.323], [7.244, 6.313, 0.842], [0.053, 2.48, 4.664], [0.437, 10.335, 1.61], [4.059, 4.631, 7.822], [1.672, 4.368, 9.645], [8.38, 3.853, 1.724], [4.361, 10.826, 5.573], [9.934, 10.15, 4.602], [0.796, 5.027, 6.633], [2.527, 1.074, 3.769], [3.403, 1.968, 10.32], [0.936, 10.245, 9.497], [1.084, 7.587, 0.366], [6.137, 2.168, 0.875], [0.642, 2.012, 8.856]]}}, "run_times": ["r²SCAN response to a field in our DFT code, 4 runs (101 to 103 atoms): 33 to 46 s each on one H100."]}